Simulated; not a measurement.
{"formula": "Mg3Al2Si3O12", "space_group": "Ia-3d", "property": "the optical frequencies, with the atoms that move in each", "method": {"name": "lattice dynamics at Γ, starting from the crystal as relaxed in r²SCANh", "program": "our DFT code", "run_in": "r²SCANh", "as_run": ["Our DFT code calculated the vibrations at Γ by perturbation theory in r²SCANh, for the relaxed crystal. The force constants come from a coarser k-mesh than usual, and are corrected by the change that r²SCAN shows between the two."], "in_general": "The harmonic frequencies at the zone centre of the primitive cell are calculated in the ground state's own method and magnetic order, for a metal or an insulator. They leave out the longitudinal shift, anharmonicity and the rest of the zone, so they can't show that a crystal is stable. Against 15 or more crystals' measurements, r²SCAN's and HSE06's highest frequency was typically 2 or 3% off, more if soft. Our DFT code gives the force constants, or VASP the forces on displaced atoms, from which our own scripts take them. The scripts impose the crystal's symmetry and the acoustic sum rule, and find the modes."}, "notes": ["Our DFT code calculated the vibrations at Γ by perturbation theory in r²SCANh, for the relaxed crystal. The force constants come from a coarser k-mesh than usual, and are corrected by the change that r²SCAN shows between the two."], "values": {"lowest_optical_vibration_at_Γ_in_cm⁻¹": 121, "highest_vibration_at_Γ_without_the_longitudinal_shift_in_cm⁻¹": 1083}, "structure": {"cell": {"a": 11.42}, "sites": [["Mg", "24c", 0.125, 0, 0.25], ["Al", "16a", 0, 0, 0], ["Si", "24d", 0.375, 0, 0.25], ["O", "96h", 0.033, 0.5506, 0.3467]], "relaxed_in": "r²SCANh", "starting_structure": "a measured one from the Crystallography Open Database"}, "notes_on_the_results": {"notes": ["Optical vibrations at Γ in cm⁻¹, each with the element that has the largest share of its kinetic energy: 121 (×3, 80% Mg), 130 (×3, 73% Mg), 132 (×3, 93% Mg), 141 (74% O), 141 (×3, 58% O), 164 (×3, 91% Mg), 173 (×3, 63% Mg), 181 (×3, 77% O), 192 (×3, 79% Mg), 204 (×3, 57% O), 212 (×3, 47% Mg), 212 (×2, 58% O), 212 (×3, 64% O), 212 (×2, 42% Mg), 221 (×3, 60% O), 226 (×3, 47% O), 240 (57% Mg), 263 (×3, 45% O), 270 (×3, 82% O), 271 (×3, 82% Mg), 283 (×3, 85% O), 293 (×3, 42% O), 293 (×3, 64% O), 303 (×2, 73% Mg), 314 (68% O), 314 (×2, 98% O), 314 (84% Mg), 316 (55% O), 325 (×3, 64% O), 329 (×3, 86% Mg), 339 (×3, 43% Mg), 341 (×3, 57% O), 344 (×2, 58% O), 349 (×3, 62% O), 350 (×3, 74% O), 351 (×3, 82% O), 353 (×2, 67% O), 358 (×3, 72% O), 369 (100% O), 379 (×2, 78% O), 380 (54% O), 383 (×2, 84% O), 387 (×3, 87% O), 387 (×3, 60% O), 389 (×3, 78% O), 399 (86% O), 409 (×3, 65% O), 427 (×3, 44% Al), 437 (×2, 50% O), 450 (80% O), 459 (×3, 60% O), 461 (×3, 60% Al), 472 (66% O), 483 (×3, 91% O), 483 (×3, 87% O), 498 (×3, 89% O), 509 (×3, 74% O), 511 (×3, 76% O), 512 (×2, 53% O), 518 (×3, 73% O), 523 (70% Al), 529 (×2, 98% O), 539 (×3, 48% Al), 544 (×3, 44% O), 562 (×2, 79% O), 569 (100% O), 584 (×3, 86% O), 589 (×3, 46% O), 590 (63% O), 607 (×3, 91% O), 637 (×2, 74% O), 644 (×3, 68% O), 655 (×3, 80% O), 656 (×3, 63% O), 668 (×2, 61% O), 677 (×3, 61% O), 721 (67% O), 871 (×3, 63% O), 880 (×2, 100% O), 886 (×3, 58% O), 889 (×3, 60% O), 890 (×3, 79% O), 901 (×3, 94% O), 919 (×3, 62% O), 920 (×3, 58% O), 923 (98% O), 925 (×2, 91% O), 930 (×3, 65% O), 940 (100% O), 956 (×2, 56% O), 958 (×2, 54% O), 971 (×3, 70% O), 990 (×3, 60% O), 990 (×3, 68% O), 1047 (65% O), 1063 (58% O), 1083 (×3, 62% O). In a polar crystal these are the transverse frequencies.", "Each element's frequency in cm⁻¹, if one of its atoms moved in every primitive cell, all in step, with the other atoms held, as a root mean square over sites and directions: Mg 266, Al 469, Si 678 and O 590. The root mean square of all the frequencies at Γ, with the three acoustic ones as zero, is 557 cm⁻¹."]}, "run_times": {"this_calculation": ["Our DFT code, r²SCANh DFPT Γ-point phonons with their ground state (80 atoms, 2×2×2 k-mesh): 79 min on 32 vCPUs (AMD EPYC).", "Our DFT code, r²SCAN DFPT Γ-point phonons with their ground state, 2 runs (80 atoms): 34 s (2×2×2 k-mesh) and 1.7 min (3×3×3 k-mesh) on 16 vCPUs (AMD EPYC).", "Together these used 43 vCPU-hours."]}}